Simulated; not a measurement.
{"material": "ZrNi on ZnO(10-10)", "family": "contacts to zinc oxide and gallium oxide", "design": {"semiconductor": "ZnO", "face": "(10-10)", "contact": "ZrNi"}, "name": "ZrNi on ZnO(10-10)", "semiconductor": "ZnO", "semiconductor_face": "(10-10)", "contact": "ZrNi", "contact_structure": "relaxed from COD 2310219", "contact_space_group": "Cmcm", "spin": "none, so any magnetic order is left out", "terminating_element": null, "segregated_element": null, "method": "Periodic cells of alternating semiconductor and contact, each with two interfaces and its own orientation of the contact, which takes the strain. The learned potential PET-MAD chose each cell's endings and arrangement. Our DFT code then relaxed all but the semiconductor's middle in r²SCAN (PAW, 480 eV). A barrier joins r²SCAN's Fermi level to the bulk's HSE06 band edges through the electrostatic potential in that middle, with spin–orbit coupling in the valence edge. It and the interface energy are means of the cell's two interfaces. The interface energy is against the bulk semiconductor and the strained contact, whose strain energy is the learned potential's, at the chemical potentials given, which are in the middle of any range that is left free, and against the pure element for any added atoms. That with no reservoir has each cell at the potentials that favour it least, of those that the two crystals allow. A relaxation has settled once its forces are under 0.12 eV/Å and the next step promises under 0.03 eV, or once they are under 0.35 eV/Å and two steps have gained under 0.03 eV.", "check_against_measurements": {"summary": "This method failed its comparison with measurements on such contacts. Against published electron barriers of 28 contacts on ZnO and β-Ga₂O₃, it was 0.57 eV off (root mean square), and 0.28 eV too low on average. The difference between two contacts was 0.75 eV off, which is worse than the 0.25 eV of predicting none, as it makes barriers vary with the metal far more than measured ones do. Compounds and interface energies are unchecked. That comparison came before the search was made to favour stoichiometric faces, and a rerun of most of its cases was still worse than predicting none. The calculated gaps of ZnO and β-Ga₂O₃ are only 2.50 and 4.19 eV, against a measured 3.35 (as quoted in Allen's thesis, University of Canterbury, 2008) and 4.88 (as quoted by Mock et al., Physical Review B 96, 245205, 2017), so hole barriers are probably too low. So these values are this method's, and aren't known to be a real contact's.", "properties": {}}, "notes": ["every interface is clean and at 0 K; the search lets the outer 3 to 4 Å of each crystal mix, which for a reactive metal can take up most or all of the contact, as that may be only 11 Å thick", "the search is short and can miss the lowest arrangement, and the barriers have no image lowering or band bending", "the k-mesh is shifted to leave out the zone's centre, so states at a band's very edge aren't sampled; a negative barrier means that the Fermi level lies in the band, and its size is rough", "VASP supplied the band edges' small steps from the k-mesh to the true extrema, and the spin–orbit shift", "in choosing the cells, any more or less O than a stoichiometric face has was priced at whichever end of the semiconductor's range of chemical potentials favours it least"], "caution": "Some of these results are doubtful; see the notes after them.", "electron_barrier_eV": -0.3, "hole_barrier_eV": 2.8, "hse06_band_gap_eV": 2.5, "interface_energy_J_per_m2": -2.0, "interface_energy_with_no_reservoir_J_per_m2": -0.8, "values_are": "means over the cells", "cells_without_a_result": 0, "barrier_standard_error_eV": 0.16, "barrier_standard_error_is": "from the 0.27 eV by which such a contact's cells usually scatter", "chemical_potentials_against_the_elements_eV": {"Zn": -1.64, "O": -1.64, "Zr": -0.46, "Ni": -0.46}, "cells": [{"contact_face": "(010)", "contact_strains_percent": [2.1, 0.5], "area_angstrom2": 67.7, "formula": "Ni30O66Zn60Zr34", "electron_barrier_eV": -0.2, "hole_barrier_eV": 2.7, "interface_energy_J_per_m2": -2.2, "rough_electron_barriers_at_the_semiconductors_upper_and_lower_faces_from_the_field_in_its_middle_eV": [0.0, -0.41], "k_mesh": [6, 2, 1], "largest_force_eV_per_angstrom": 0.084, "relaxation_settled": true, "thickest_mixed_layer_angstrom": 2.7, "contact_atoms": 64, "contact_atoms_over_3.6_angstrom_from_the_semiconductors": 35, "structure_from_the_learned_potential": {"lattice_angstrom": [[0.0, 5.226, 0.0], [-12.955, 0.0, 0.0], [0.677, 0.283, 38.165]], "species": ["Ni", "Ni", "Ni", "Ni", "Ni", "Zr", "Zr", "Zr", "Zr", "Zr", "O", "Zn", "Zn", "O", "O", "O", "Zn", "Zr", "Zr", "Zr", "Zr", "O", "O", "O", "O", "O", "Zn", "Zn", "Zn", "Zn", "O", "O", "Zn", "O", "O", "Zn", "O", "Zn", "Zn", "O", "O", "O", "O", "Zn", "Zn", "Zn", "Zn", "Zn", "O", "Zn", "O", "Zn", "O", "Zn", "O", "Zn", "O", "Zn", "O", "Zn", "O", "Zn", "O", "Zn", "O", "Zn", "O", "Zn", "O", "Zn", "O", "Zn", "O", "Zn", "O", "Zn", "O", "Zn", "O", "Zn", "O", "Zn", "O", "Zn", "O", "Zn", "O", "Zn", "O", "Zn", "O", "Zn", "O", "Zn", "O", "Zn", "O", "Zn", "O", "Zn", "O", "Zn", "O", "Zn", "O", "Zn", "O", "Zn", "O", "Zn", "O", "Zn", "Zn", "Zn", "Zn", "O", "O", "O", "O", "O", "O", "Zn", "O", "Zn", "Zn", "Zn", "O", "Zn", "Zn", "O", "Zn", "O", "O", "Zr", "O", "O", "Zn", "O", "O", "O", "Zr", "Zr", "Zr", "Zr", "Ni", "Zn", "Ni", "Ni", "Ni", "Ni", "Ni", "Ni", "Ni", "Ni", "Ni", "Zr", "Zr", "Zr", "Zr", "Zr", "Zr", "Zr", "Zr", "Zr", "Zr", "Ni", "Ni", "Ni", "Ni", "Ni", "Ni", "Ni", "Ni", "Ni", "Ni", "Zr", "Zr", "Zr", "Zr", "Zr", "Zr", "Zr", "Zr", "Zr", "Zr", "Ni", "Ni", "Ni", "Ni", "Ni"], "cartesian_positions_angstrom": [[-10.318, 0.964, -14.703], [-5.028, 5.104, -14.417], [-0.113, 3.896, -14.469], [-8.129, 2.662, -14.389], [-2.555, 2.0, -14.342], [-10.483, 3.694, -13.962], [-2.569, 4.629, -13.822], [0.084, 1.34, -13.655], [-5.407, 2.492, -13.573], [-7.489, 5.256, -13.572], [-5.856, 4.182, -12.514], [-9.7, 1.377, -12.542], [-2.869, 2.318, -11.995], [-6.485, 1.314, -11.951], [-3.109, 4.526, -11.82], [-0.37, 0.394, -11.834], [-11.305, 2.944, -11.427], [-4.891, 0.202, -11.09], [-11.406, 0.319, -10.656], [-1.644, 4.948, -10.368], [-7.998, 0.996, -10.404], [-1.737, 2.97, -10.076], [-7.972, 2.799, -9.802], [-6.37, 0.068, -9.535], [-3.319, 0.436, -9.416], [-9.682, 0.2, -9.415], [-9.899, 3.22, -9.382], [-3.671, 2.527, -9.349], [-12.766, 2.609, -9.372], [-6.053, 3.18, -9.345], [-0.011, 0.471, -9.238], [-3.248, 3.141, -7.511], [-3.269, 5.111, -7.434], [-0.011, 3.144, -7.504], [-9.75, 3.256, -7.441], [-6.456, 5.239, -7.394], [-6.433, 3.274, -7.4], [-9.716, 0.015, -7.349], [0.0, 5.106, -7.311], [-8.078, 0.669, -6.573], [-1.653, 0.55, -6.553], [-4.837, 0.619, -6.55], [-11.347, 0.611, -6.517], [-8.088, 2.658, -6.567], [-1.64, 2.532, -6.554], [-11.347, 2.587, -6.51], [-4.844, 2.592, -6.48], [-4.856, 0.003, -4.634], [-4.854, 3.255, -4.661], [-1.626, -0.025, -4.629], [-1.617, 3.22, -4.716], [-11.335, -0.01, -4.608], [-11.339, 3.244, -4.681], [-8.093, 0.008, -4.646], [-8.1, 3.256, -4.697], [-6.478, 2.62, -3.74], [-6.478, 0.64, -3.74], [-3.239, 2.62, -3.74], [-3.239, 0.64, -3.74], [0.0, 2.62, -3.74], [0.0, 0.64, -3.74], [-9.716, 2.62, -3.74], [-9.716, 0.64, -3.74], [-3.239, 0.008, -1.87], [-3.239, 3.253, -1.87], [0.0, 0.008, -1.87], [0.0, 3.253, -1.87], [-9.716, 0.008, -1.87], [-9.716, 3.253, -1.87], [-6.478, 0.008, -1.87], [-6.478, 3.253, -1.87], [-4.858, 2.62, -0.935], [-4.858, 0.64, -0.935], [-1.619, 2.62, -0.935], [-1.619, 0.64, -0.935], [-11.336, 2.62, -0.935], [-11.336, 0.64, -0.935], [-8.097, 2.62, -0.935], [-8.097, 0.64, -0.935], [-1.619, 0.008, 0.935], [-1.619, 3.253, 0.935], [-11.336, 0.008, 0.935], [-11.336, 3.253, 0.935], [-8.097, 0.008, 0.935], [-8.097, 3.253, 0.935], [-4.858, 0.008, 0.935], [-4.858, 3.253, 0.935], [-3.239, 2.62, 1.87], [-3.239, 0.64, 1.87], [0.0, 2.62, 1.87], [0.0, 0.64, 1.87], [-9.716, 2.62, 1.87], [-9.716, 0.64, 1.87], [-6.478, 2.62, 1.87], [-6.478, 0.64, 1.87], [0.0, 0.008, 3.74], [0.0, 3.253, 3.74], [-9.716, 0.008, 3.74], [-9.716, 3.253, 3.74], [-6.478, 0.008, 3.74], [-6.478, 3.253, 3.74], [-3.239, 0.008, 3.74], [-3.239, 3.253, 3.74], [-1.619, 2.607, 4.64], [-1.614, 0.633, 4.651], [-11.348, 2.63, 4.675], [-11.337, 0.645, 4.685], [-8.086, 2.628, 4.644], [-8.084, 0.647, 4.685], [-4.858, 2.624, 4.668], [-4.876, 0.637, 4.697], [-8.025, 5.218, 6.501], [-1.633, 5.197, 6.483], [-4.836, 5.21, 6.527], [-11.402, 5.224, 6.52], [-1.584, 3.221, 6.499], [-4.938, 3.23, 6.554], [-8.044, 3.248, 6.548], [-11.355, 3.239, 6.606], [-9.692, 0.628, 7.334], [-3.22, 0.644, 7.387], [-9.68, 2.593, 7.38], [-0.05, 0.631, 7.515], [-0.052, 2.622, 7.517], [-3.212, 2.554, 7.55], [-6.483, 2.659, 7.58], [-6.48, 0.631, 7.711], [-3.312, 4.401, 8.906], [-9.68, 5.118, 9.082], [-9.527, 3.186, 9.299], [-0.179, 0.055, 9.35], [-12.955, 3.267, 9.492], [-6.796, 3.343, 9.51], [-6.404, 0.053, 9.721], [-4.433, 0.438, 9.943], [-11.291, 0.56, 9.957], [-11.164, 2.625, 10.182], [-8.274, 0.782, 10.224], [-1.409, 0.906, 10.689], [-2.736, 3.074, 11.032], [-8.284, 2.718, 11.084], [-0.746, 2.911, 11.449], [-3.447, 1.188, 11.526], [-10.985, 0.178, 11.937], [-8.167, 5.174, 12.124], [-5.825, 4.193, 12.384], [-0.736, 0.378, 12.423], [-6.054, 1.544, 12.449], [-10.981, 2.784, 12.529], [-3.304, 3.87, 12.59], [-9.467, 1.346, 13.855], [-7.386, 3.054, 13.887], [-12.421, 4.214, 13.939], [-2.048, 2.085, 13.998], [-4.397, 0.238, 14.025], [-9.734, 3.909, 14.471], [-12.37, 1.648, 14.487], [-4.642, 2.769, 14.52], [-7.034, 0.472, 14.52], [-1.952, 4.738, 14.548], [-9.73, 1.209, 16.615], [-7.14, 3.175, 16.686], [-1.977, 2.187, 16.713], [-12.312, 4.272, 16.702], [-4.554, 0.121, 16.759], [-12.35, 1.655, 17.224], [-9.691, 3.823, 17.202], [-4.552, 2.729, 17.287], [-1.957, 4.812, 17.301], [-7.154, 0.56, 17.265], [-10.997, 0.135, 18.834], [-8.44, 2.189, 18.823], [-3.235, 1.179, 18.921], [-0.682, 3.231, 18.882], [-5.872, 4.22, 18.931], [-0.658, 0.637, 19.448], [-11.041, 2.728, 19.374], [-5.834, 1.615, 19.483], [-3.271, 3.782, 19.466], [-8.428, 4.806, 19.41], [-11.039, 0.087, 21.554], [-8.419, 2.255, 21.542], [-3.266, 1.192, 21.704], [-0.681, 3.272, 21.645], [-5.799, 4.184, 21.717], [-0.577, 0.721, 22.227], [-11.095, 2.69, 22.106], [-5.895, 1.561, 22.336], [-3.245, 3.752, 22.263], [-8.273, 4.866, 22.174]]}, "structure_relaxed_in_r2scan": {"lattice_angstrom": [[0.0, 5.226, 0.0], [-12.955, 0.0, 0.0], [0.702, 0.307, 38.161]], "species": ["Ni", "Ni", "Ni", "Ni", "Ni", "Zr", "Zr", "Zr", "Zr", "Zr", "O", "Zn", "Zn", "O", "O", "O", "Zn", "Zr", "Zr", "Zr", "Zr", "O", "O", "O", "O", "O", "Zn", "Zn", "Zn", "Zn", "O", "O", "Zn", "O", "O", "Zn", "O", "Zn", "Zn", "O", "O", "O", "O", "Zn", "Zn", "Zn", "Zn", "Zn", "O", "Zn", "O", "Zn", "O", "Zn", "O", "Zn", "O", "Zn", "O", "Zn", "O", "Zn", "O", "Zn", "O", "Zn", "O", "Zn", "O", "Zn", "O", "Zn", "O", "Zn", "O", "Zn", "O", "Zn", "O", "Zn", "O", "Zn", "O", "Zn", "O", "Zn", "O", "Zn", "O", "Zn", "O", "Zn", "O", "Zn", "O", "Zn", "O", "Zn", "O", "Zn", "O", "Zn", "O", "Zn", "O", "Zn", "O", "Zn", "O", "Zn", "O", "Zn", "Zn", "Zn", "Zn", "O", "O", "O", "O", "O", "O", "Zn", "O", "Zn", "Zn", "Zn", "O", "Zn", "Zn", "O", "Zn", "O", "O", "Zr", "O", "O", "Zn", "O", "O", "O", "Zr", "Zr", "Zr", "Zr", "Ni", "Zn", "Ni", "Ni", "Ni", "Ni", "Ni", "Ni", "Ni", "Ni", "Ni", "Zr", "Zr", "Zr", "Zr", "Zr", "Zr", "Zr", "Zr", "Zr", "Zr", "Ni", "Ni", "Ni", "Ni", "Ni", "Ni", "Ni", "Ni", "Ni", "Ni", "Zr", "Zr", "Zr", "Zr", "Zr", "Zr", "Zr", "Zr", "Zr", "Zr", "Ni", "Ni", "Ni", "Ni", "Ni"], "cartesian_positions_angstrom": [[-10.331, 0.979, -14.655], [-5.061, 5.072, -14.383], [-0.184, 3.848, -14.481], [-8.139, 2.668, -14.366], [-2.537, 2.009, -14.371], [-10.513, 3.716, -13.927], [-2.609, 4.641, -13.825], [0.072, 1.302, -13.679], [-5.459, 2.484, -13.578], [-7.52, 5.247, -13.572], [-5.84, 4.212, -12.506], [-9.652, 1.457, -12.526], [-2.903, 2.313, -12.052], [-6.48, 1.347, -11.927], [-3.111, 4.572, -11.817], [-0.374, 0.384, -11.847], [-11.344, 2.973, -11.434], [-4.878, 0.25, -11.092], [-11.403, 0.356, -10.724], [-1.625, 4.955, -10.364], [-7.983, 0.972, -10.365], [-1.716, 3.004, -10.057], [-7.956, 2.771, -9.754], [-6.349, 0.026, -9.534], [-3.311, 0.459, -9.422], [-9.692, 0.17, -9.436], [-9.914, 3.201, -9.436], [-3.651, 2.533, -9.362], [-12.738, 2.608, -9.381], [-6.023, 3.158, -9.329], [-0.005, 0.484, -9.241], [-3.243, 3.164, -7.501], [-3.27, 5.127, -7.453], [0.004, 3.158, -7.502], [-9.76, 3.247, -7.464], [-6.446, 5.229, -7.406], [-6.427, 3.272, -7.375], [-9.722, 0.001, -7.388], [0.01, 5.121, -7.334], [-8.079, 0.661, -6.59], [-1.65, 0.562, -6.56], [-4.833, 0.623, -6.546], [-11.336, 0.612, -6.516], [-8.099, 2.653, -6.586], [-1.629, 2.544, -6.569], [-11.34, 2.587, -6.513], [-4.831, 2.598, -6.48], [-4.856, 0.002, -4.642], [-4.852, 3.257, -4.648], [-1.625, -0.02, -4.648], [-1.617, 3.224, -4.711], [-11.334, -0.01, -4.621], [-11.339, 3.245, -4.673], [-8.094, 0.008, -4.666], [-8.102, 3.255, -4.696], [-6.478, 2.62, -3.74], [-6.478, 0.64, -3.74], [-3.239, 2.62, -3.74], [-3.239, 0.64, -3.74], [0.0, 2.62, -3.74], [0.0, 0.64, -3.74], [-9.716, 2.62, -3.74], [-9.716, 0.64, -3.74], [-3.239, 0.008, -1.87], [-3.239, 3.253, -1.87], [0.0, 0.008, -1.87], [0.0, 3.253, -1.87], [-9.716, 0.008, -1.87], [-9.716, 3.253, -1.87], [-6.478, 0.008, -1.87], [-6.478, 3.253, -1.87], [-4.858, 2.62, -0.935], [-4.858, 0.64, -0.935], [-1.619, 2.62, -0.935], [-1.619, 0.64, -0.935], [-11.336, 2.62, -0.935], [-11.336, 0.64, -0.935], [-8.097, 2.62, -0.935], [-8.097, 0.64, -0.935], [-1.619, 0.008, 0.935], [-1.619, 3.253, 0.935], [-11.336, 0.008, 0.935], [-11.336, 3.253, 0.935], [-8.097, 0.008, 0.935], [-8.097, 3.253, 0.935], [-4.858, 0.008, 0.935], [-4.858, 3.253, 0.935], [-3.239, 2.62, 1.87], [-3.239, 0.64, 1.87], [0.0, 2.62, 1.87], [0.0, 0.64, 1.87], [-9.716, 2.62, 1.87], [-9.716, 0.64, 1.87], [-6.478, 2.62, 1.87], [-6.478, 0.64, 1.87], [0.0, 0.008, 3.74], [0.0, 3.253, 3.74], [-9.716, 0.008, 3.74], [-9.716, 3.253, 3.74], [-6.478, 0.008, 3.74], [-6.478, 3.253, 3.74], [-3.239, 0.008, 3.74], [-3.239, 3.253, 3.74], [-1.619, 2.602, 4.648], [-1.615, 0.633, 4.636], [-11.351, 2.63, 4.69], [-11.337, 0.645, 4.679], [-8.086, 2.627, 4.652], [-8.084, 0.646, 4.68], [-4.857, 2.626, 4.689], [-4.877, 0.64, 4.692], [-8.028, 5.215, 6.503], [-1.632, 5.2, 6.484], [-4.83, 5.222, 6.538], [-11.401, 5.217, 6.523], [-1.558, 3.234, 6.483], [-4.943, 3.252, 6.561], [-8.044, 3.248, 6.543], [-11.352, 3.232, 6.61], [-9.694, 0.622, 7.328], [-3.219, 0.703, 7.359], [-9.676, 2.585, 7.398], [-0.044, 0.631, 7.501], [-0.059, 2.617, 7.546], [-3.193, 2.609, 7.574], [-6.48, 2.662, 7.585], [-6.494, 0.64, 7.702], [-3.23, 4.523, 8.891], [-9.698, 5.12, 9.088], [-9.512, 3.188, 9.29], [-0.195, 0.033, 9.338], [-12.943, 3.243, 9.498], [-6.791, 3.354, 9.509], [-6.411, 0.058, 9.704], [-4.437, 0.414, 9.952], [-11.312, 0.552, 9.946], [-11.139, 2.638, 10.211], [-8.288, 0.759, 10.21], [-1.458, 0.842, 10.638], [-2.736, 3.056, 11.027], [-8.26, 2.684, 11.068], [-0.739, 2.894, 11.454], [-3.433, 1.185, 11.536], [-11.038, 0.174, 11.936], [-8.164, 5.152, 12.217], [-5.823, 4.166, 12.402], [-0.782, 0.376, 12.425], [-6.053, 1.536, 12.425], [-10.93, 2.811, 12.518], [-3.291, 3.861, 12.599], [-9.491, 1.354, 13.942], [-7.394, 3.071, 13.894], [-12.434, 4.19, 13.954], [-2.004, 2.118, 14.021], [-4.438, 0.192, 14.049], [-9.742, 3.93, 14.49], [-12.347, 1.642, 14.474], [-4.6, 2.729, 14.523], [-7.038, 0.503, 14.54], [-1.948, 4.78, 14.579], [-9.734, 1.216, 16.638], [-7.152, 3.179, 16.67], [-1.986, 2.21, 16.72], [-12.312, 4.259, 16.694], [-4.555, 0.112, 16.758], [-12.359, 1.644, 17.243], [-9.698, 3.832, 17.234], [-4.579, 2.712, 17.295], [-1.963, 4.833, 17.331], [-7.155, 0.558, 17.286], [-11.003, 0.129, 18.859], [-8.42, 2.211, 18.842], [-3.221, 1.209, 18.935], [-0.712, 3.216, 18.88], [-5.908, 4.186, 18.924], [-0.647, 0.629, 19.453], [-11.041, 2.729, 19.394], [-5.831, 1.587, 19.505], [-3.301, 3.806, 19.486], [-8.431, 4.824, 19.444], [-11.027, 0.085, 21.593], [-8.435, 2.299, 21.578], [-3.268, 1.206, 21.713], [-0.686, 3.271, 21.631], [-5.795, 4.19, 21.747], [-0.583, 0.711, 22.205], [-11.104, 2.695, 22.102], [-5.894, 1.552, 22.318], [-3.224, 3.794, 22.256], [-8.255, 4.901, 22.191]]}}, {"contact_face": "(021)", "contact_strains_percent": [6.6, 0.6], "area_angstrom2": 67.7, "formula": "Ni24O65Zn59Zr30", "electron_barrier_eV": -0.36, "hole_barrier_eV": 2.86, "interface_energy_J_per_m2": -2.38, "rough_electron_barriers_at_the_semiconductors_upper_and_lower_faces_from_the_field_in_its_middle_eV": [-0.46, -0.25], "k_mesh": [4, 4, 1], "largest_force_eV_per_angstrom": 0.079, "relaxation_settled": true, "thickest_mixed_layer_angstrom": 2.7, "contact_atoms": 54, "contact_atoms_over_3.6_angstrom_from_the_semiconductors": 26, "structure_from_the_learned_potential": {"lattice_angstrom": [[6.478, 5.226, 0.0], [-6.478, 5.226, 0.0], [-5.558, 0.652, 35.911]], "species": ["Zr", "Zr", "Zr", "Zr", "Zr", "Zr", "Ni", "Ni", "Ni", "Ni", "Ni", "Ni", "O", "Zr", "Zr", "Zr", "Zr", "O", "Zr", "Zr", "O", "O", "O", "O", "O", "Zn", "O", "Zn", "Zn", "Zn", "Zn", "Zn", "Zn", "Zn", "O", "O", "O", "O", "Zn", "O", "O", "O", "O", "Zn", "Zn", "Zn", "Zn", "Zn", "O", "Zn", "O", "Zn", "O", "Zn", "O", "Zn", "O", "Zn", "O", "Zn", "O", "Zn", "O", "Zn", "O", "Zn", "O", "Zn", "O", "Zn", "O", "Zn", "O", "Zn", "O", "Zn", "O", "Zn", "O", "Zn", "O", "Zn", "O", "Zn", "O", "Zn", "O", "Zn", "O", "Zn", "O", "Zn", "O", "Zn", "O", "Zn", "O", "Zn", "O", "Zn", "O", "Zn", "O", "Zn", "O", "Zn", "O", "Zn", "O", "Zn", "O", "Zn", "Zn", "Zn", "Zn", "O", "O", "O", "O", "Zn", "Zn", "O", "O", "O", "O", "Zn", "Zn", "O", "Zn", "Zn", "Zn", "Zn", "O", "O", "O", "Zn", "Zr", "O", "O", "Zr", "O", "Zr", "O", "Zr", "Zr", "Zr", "O", "Zn", "Ni", "Ni", "Ni", "Ni", "Ni", "Ni", "Zr", "Zr", "Zr", "Zr", "Zr", "Zr", "Ni", "Ni", "Ni", "Ni", "Ni", "Ni", "Zr", "Zr", "Zr", "Zr", "Zr", "Zr", "Ni", "Ni", "Ni", "Ni", "Ni", "Ni"], "cartesian_positions_angstrom": [[5.479, 5.653, -15.111], [-0.975, 3.908, -14.891], [-0.912, 7.521, -14.892], [1.953, 5.698, -14.606], [1.985, 2.226, -14.533], [-4.319, 4.023, -14.362], [-2.472, 5.935, -13.579], [3.962, 7.028, -13.542], [3.728, 4.017, -13.598], [-0.328, 9.62, -13.109], [-0.075, 5.804, -12.992], [-0.093, 1.678, -12.99], [-3.931, 4.093, -12.19], [-1.806, 3.774, -11.877], [-1.587, 7.703, -11.793], [1.69, 7.399, -11.584], [1.732, 3.83, -11.479], [0.086, 8.866, -11.3], [-5.203, 5.487, -11.176], [4.426, 5.671, -10.986], [2.331, 5.634, -10.752], [-0.194, 3.93, -10.54], [3.808, 3.66, -10.524], [-2.54, 2.406, -10.463], [1.759, 2.081, -10.287], [-0.87, 5.756, -9.93], [-0.389, 0.56, -9.652], [-0.026, 2.466, -9.234], [-3.804, 3.412, -9.214], [-3.0, 7.25, -9.166], [0.451, 7.513, -9.003], [-0.018, 10.424, -7.632], [-0.019, 5.282, -7.598], [-3.152, 5.291, -7.53], [3.245, 3.161, -7.531], [0.005, 3.234, -7.488], [-0.005, 8.489, -7.396], [-3.223, 3.301, -7.357], [3.216, 5.048, -7.188], [-4.888, 5.827, -6.648], [4.867, 5.844, -6.63], [1.612, 5.846, -6.543], [-1.596, 5.838, -6.473], [-1.607, 2.61, -6.53], [1.603, 2.568, -6.538], [-1.605, 7.799, -6.488], [1.648, 7.842, -6.453], [1.605, 5.218, -4.625], [1.625, 3.24, -4.707], [-1.623, 5.2, -4.621], [-1.613, 3.222, -4.678], [4.875, 5.253, -4.663], [-1.628, 8.502, -4.675], [-4.86, 5.259, -4.701], [1.618, 8.502, -4.642], [0.0, 2.62, -3.74], [0.0, 0.64, -3.74], [-3.239, 2.62, -3.74], [3.239, 5.866, -3.74], [3.239, 2.62, -3.74], [-3.239, 5.866, -3.74], [0.0, 7.846, -3.74], [0.0, 5.866, -3.74], [3.239, 5.233, -1.87], [3.239, 3.253, -1.87], [0.0, 5.233, -1.87], [0.0, 3.253, -1.87], [0.0, 0.008, -1.87], [0.0, 8.479, -1.87], [-3.239, 5.233, -1.87], [-3.239, 3.253, -1.87], [1.619, 2.62, -0.935], [-4.858, 5.866, -0.935], [-1.619, 2.62, -0.935], [4.858, 5.866, -0.935], [-1.619, 7.846, -0.935], [-1.619, 5.866, -0.935], [1.619, 7.846, -0.935], [1.619, 5.866, -0.935], [4.858, 5.233, 0.935], [-1.619, 8.479, 0.935], [1.619, 5.233, 0.935], [1.619, 3.253, 0.935], [-4.858, 5.233, 0.935], [1.619, 8.479, 0.935], [-1.619, 5.233, 0.935], [-1.619, 3.253, 0.935], [3.239, 2.62, 1.87], [-3.239, 5.866, 1.87], [0.0, 2.62, 1.87], [0.0, 0.64, 1.87], [0.0, 7.846, 1.87], [0.0, 5.866, 1.87], [-3.239, 2.62, 1.87], [3.239, 5.866, 1.87], [0.0, 0.008, 3.74], [0.0, 8.479, 3.74], [3.239, 5.233, 3.74], [3.239, 3.253, 3.74], [-3.239, 5.233, 3.74], [-3.239, 3.253, 3.74], [0.0, 5.233, 3.74], [0.0, 3.253, 3.74], [-1.634, 7.821, 4.62], [-1.619, 5.843, 4.695], [1.64, 2.619, 4.636], [-4.854, 5.868, 4.702], [1.631, 7.833, 4.637], [1.622, 5.853, 4.687], [-1.64, 2.615, 4.628], [4.863, 5.867, 4.694], [4.806, 5.164, 6.516], [-4.789, 5.183, 6.523], [1.683, 5.227, 6.53], [-1.616, 5.238, 6.544], [-1.748, 8.422, 6.506], [1.686, 8.442, 6.545], [-1.699, 3.249, 6.564], [1.657, 3.238, 6.594], [-0.029, 2.536, 7.062], [-0.02, 7.766, 7.182], [0.014, 0.651, 7.399], [0.035, 5.807, 7.444], [3.269, 5.825, 7.522], [-3.226, 5.875, 7.548], [3.201, 2.621, 7.642], [3.23, 7.846, 7.68], [-0.371, 8.498, 8.917], [6.404, 5.182, 9.163], [-2.989, 4.968, 9.224], [0.523, 5.616, 9.351], [2.952, 5.772, 9.492], [2.975, 2.811, 9.776], [-1.267, 5.973, 10.184], [4.636, 5.015, 10.292], [-3.296, 2.888, 10.376], [-1.551, 8.059, 10.4], [0.624, 0.851, 10.766], [0.526, 8.182, 11.333], [1.764, 2.601, 11.515], [-3.445, 6.034, 11.706], [-1.32, 1.22, 11.7], [-0.307, 3.125, 11.705], [-1.642, 4.78, 11.939], [-4.924, 4.609, 12.132], [1.507, 6.493, 12.126], [1.93, 4.471, 12.503], [-0.774, 8.204, 13.06], [-3.199, 2.815, 13.112], [3.716, 4.354, 13.156], [-3.001, 6.877, 13.412], [6.074, 5.172, 13.783], [-0.604, 2.803, 13.742], [-0.524, 6.05, 13.881], [1.354, 4.452, 14.673], [1.449, 1.212, 15.042], [1.348, 8.096, 15.098], [4.214, 6.387, 15.049], [-2.195, 4.552, 15.16], [-2.071, 8.182, 15.418], [-0.454, 6.25, 16.325], [-0.436, 2.785, 16.235], [-0.418, 10.072, 16.348], [2.085, 6.157, 16.755], [2.141, 2.974, 16.89], [-4.353, 4.669, 16.876], [-2.678, 6.338, 18.13], [-2.73, 2.824, 18.0], [3.829, 4.669, 18.162], [0.398, 1.175, 18.233], [0.316, 8.113, 18.09], [0.332, 4.543, 18.038], [2.122, 6.317, 19.332], [2.12, 3.02, 19.456], [-4.423, 4.508, 19.418], [4.642, 6.417, 19.922], [-1.841, 8.14, 19.916], [-1.865, 4.491, 19.816]]}, "structure_relaxed_in_r2scan": {"lattice_angstrom": [[6.478, 5.226, 0.0], [-6.478, 5.226, 0.0], [-5.648, 0.641, 35.849]], "species": ["Zr", "Zr", "Zr", "Zr", "Zr", "Zr", "Ni", "Ni", "Ni", "Ni", "Ni", "Ni", "O", "Zr", "Zr", "Zr", "Zr", "O", "Zr", "Zr", "O", "O", "O", "O", "O", "Zn", "O", "Zn", "Zn", "Zn", "Zn", "Zn", "Zn", "Zn", "O", "O", "O", "O", "Zn", "O", "O", "O", "O", "Zn", "Zn", "Zn", "Zn", "Zn", "O", "Zn", "O", "Zn", "O", "Zn", "O", "Zn", "O", "Zn", "O", "Zn", "O", "Zn", "O", "Zn", "O", "Zn", "O", "Zn", "O", "Zn", "O", "Zn", "O", "Zn", "O", "Zn", "O", "Zn", "O", "Zn", "O", "Zn", "O", "Zn", "O", "Zn", "O", "Zn", "O", "Zn", "O", "Zn", "O", "Zn", "O", "Zn", "O", "Zn", "O", "Zn", "O", "Zn", "O", "Zn", "O", "Zn", "O", "Zn", "O", "Zn", "O", "Zn", "Zn", "Zn", "Zn", "O", "O", "O", "O", "Zn", "Zn", "O", "O", "O", "O", "Zn", "Zn", "O", "Zn", "Zn", "Zn", "Zn", "O", "O", "O", "Zn", "Zr", "O", "O", "Zr", "O", "Zr", "O", "Zr", "Zr", "Zr", "O", "Zn", "Ni", "Ni", "Ni", "Ni", "Ni", "Ni", "Zr", "Zr", "Zr", "Zr", "Zr", "Zr", "Ni", "Ni", "Ni", "Ni", "Ni", "Ni", "Zr", "Zr", "Zr", "Zr", "Zr", "Zr", "Ni", "Ni", "Ni", "Ni", "Ni", "Ni"], "cartesian_positions_angstrom": [[5.512, 5.688, -15.078], [-0.965, 3.908, -14.872], [-0.883, 7.531, -14.854], [1.993, 5.708, -14.6], [2.005, 2.28, -14.489], [-4.298, 4.048, -14.343], [-2.45, 5.894, -13.526], [3.878, 7.044, -13.471], [3.762, 4.133, -13.563], [-0.275, 9.606, -13.124], [-0.108, 5.767, -12.995], [-0.112, 1.72, -12.956], [-3.892, 4.147, -12.076], [-1.795, 3.671, -11.855], [-1.614, 7.752, -11.82], [1.616, 7.397, -11.721], [1.735, 3.87, -11.44], [0.08, 8.873, -11.288], [-5.259, 5.519, -11.157], [4.422, 5.698, -11.007], [2.339, 5.732, -10.781], [-0.18, 4.103, -10.56], [3.779, 3.681, -10.511], [-2.214, 2.412, -10.188], [1.69, 2.129, -10.258], [-0.984, 5.812, -9.886], [-0.352, 0.486, -9.624], [-0.201, 2.494, -9.308], [-3.761, 3.118, -9.172], [-3.058, 7.25, -9.195], [0.432, 7.543, -9.023], [-0.018, 10.432, -7.655], [0.001, 5.294, -7.573], [-3.152, 5.284, -7.591], [3.246, 3.167, -7.54], [-0.004, 3.259, -7.541], [-0.027, 8.505, -7.381], [-3.215, 3.314, -7.325], [3.231, 5.05, -7.195], [-4.882, 5.83, -6.66], [4.87, 5.858, -6.62], [1.627, 5.856, -6.538], [-1.595, 5.83, -6.481], [-1.586, 2.628, -6.531], [1.592, 2.571, -6.584], [-1.619, 7.787, -6.498], [1.626, 7.867, -6.462], [1.604, 5.212, -4.638], [1.621, 3.231, -4.72], [-1.625, 5.201, -4.64], [-1.61, 3.224, -4.664], [4.877, 5.25, -4.675], [-1.629, 8.5, -4.668], [-4.856, 5.265, -4.73], [1.616, 8.507, -4.631], [0.0, 2.62, -3.74], [0.0, 0.64, -3.74], [-3.239, 2.62, -3.74], [3.239, 5.866, -3.74], [3.239, 2.62, -3.74], [-3.239, 5.866, -3.74], [0.0, 7.846, -3.74], [0.0, 5.866, -3.74], [3.239, 5.233, -1.87], [3.239, 3.253, -1.87], [0.0, 5.233, -1.87], [0.0, 3.253, -1.87], [0.0, 0.008, -1.87], [0.0, 8.479, -1.87], [-3.239, 5.233, -1.87], [-3.239, 3.253, -1.87], [1.619, 2.62, -0.935], [-4.858, 5.866, -0.935], [-1.619, 2.62, -0.935], [4.858, 5.866, -0.935], [-1.619, 7.846, -0.935], [-1.619, 5.866, -0.935], [1.619, 7.846, -0.935], [1.619, 5.866, -0.935], [4.858, 5.233, 0.935], [-1.619, 8.479, 0.935], [1.619, 5.233, 0.935], [1.619, 3.253, 0.935], [-4.858, 5.233, 0.935], [1.619, 8.479, 0.935], [-1.619, 5.233, 0.935], [-1.619, 3.253, 0.935], [3.239, 2.62, 1.87], [-3.239, 5.866, 1.87], [0.0, 2.62, 1.87], [0.0, 0.64, 1.87], [0.0, 7.846, 1.87], [0.0, 5.866, 1.87], [-3.239, 2.62, 1.87], [3.239, 5.866, 1.87], [0.0, 0.008, 3.74], [0.0, 8.479, 3.74], [3.239, 5.233, 3.74], [3.239, 3.253, 3.74], [-3.239, 5.233, 3.74], [-3.239, 3.253, 3.74], [0.0, 5.233, 3.74], [0.0, 3.253, 3.74], [-1.636, 7.834, 4.642], [-1.62, 5.855, 4.679], [1.638, 2.617, 4.658], [-4.852, 5.864, 4.7], [1.637, 7.838, 4.658], [1.623, 5.858, 4.675], [-1.642, 2.613, 4.656], [4.862, 5.861, 4.688], [4.826, 5.176, 6.535], [-4.794, 5.192, 6.549], [1.698, 5.24, 6.535], [-1.62, 5.244, 6.536], [-1.747, 8.428, 6.521], [1.696, 8.449, 6.547], [-1.696, 3.26, 6.561], [1.656, 3.246, 6.585], [-0.033, 2.614, 7.19], [-0.004, 7.75, 7.195], [0.02, 0.7, 7.403], [0.036, 5.799, 7.441], [3.28, 5.842, 7.519], [-3.217, 5.87, 7.554], [3.183, 2.618, 7.648], [3.239, 7.862, 7.715], [-0.286, 8.591, 8.883], [6.376, 5.272, 9.178], [-2.878, 4.946, 9.219], [0.512, 5.417, 9.346], [2.937, 5.776, 9.51], [3.018, 2.788, 9.735], [-1.266, 5.966, 10.129], [4.636, 5.013, 10.324], [-3.278, 2.877, 10.375], [-1.477, 8.064, 10.309], [0.606, 0.856, 10.813], [0.529, 8.174, 11.317], [1.777, 2.634, 11.433], [-3.45, 6.02, 11.675], [-1.307, 1.203, 11.774], [-0.313, 3.109, 11.702], [-1.634, 4.822, 11.959], [-4.904, 4.61, 12.132], [1.525, 6.477, 12.098], [1.935, 4.458, 12.497], [-0.813, 8.16, 13.002], [-3.19, 2.861, 13.147], [3.728, 4.331, 13.145], [-3.004, 6.878, 13.403], [6.08, 5.075, 13.832], [-0.622, 2.876, 13.764], [-0.482, 6.052, 13.886], [1.389, 4.468, 14.651], [1.417, 1.216, 15.02], [1.305, 8.117, 15.053], [4.229, 6.398, 15.084], [-2.198, 4.567, 15.196], [-2.11, 8.189, 15.395], [-0.476, 6.303, 16.348], [-0.438, 2.811, 16.244], [-0.428, 10.035, 16.363], [2.08, 6.228, 16.768], [2.141, 2.968, 16.879], [-4.36, 4.668, 16.873], [-2.654, 6.35, 18.1], [-2.709, 2.832, 18.018], [3.823, 4.695, 18.133], [0.397, 1.192, 18.202], [0.324, 8.136, 18.1], [0.343, 4.568, 18.028], [2.097, 6.33, 19.327], [2.086, 3.031, 19.419], [-4.462, 4.536, 19.388], [4.582, 6.422, 19.938], [-1.899, 8.136, 19.909], [-1.898, 4.517, 19.81]]}}, {"contact_face": "(110)", "contact_strains_percent": [7.0, -0.9], "area_angstrom2": 67.7, "formula": "Ni24O69Zn66Zr27", "electron_barrier_eV": -0.34, "hole_barrier_eV": 2.84, "interface_energy_J_per_m2": -1.43, "rough_electron_barriers_at_the_semiconductors_upper_and_lower_faces_from_the_field_in_its_middle_eV": [-0.48, -0.19], "k_mesh": [6, 2, 1], "largest_force_eV_per_angstrom": 0.106, "relaxation_settled": true, "thickest_mixed_layer_angstrom": 3.7, "contact_atoms": 51, "contact_atoms_over_3.6_angstrom_from_the_semiconductors": 23, "structure_from_the_learned_potential": {"lattice_angstrom": [[0.0, 5.226, 0.0], [-12.955, 0.0, 0.0], [-2.778, 0.187, 36.387]], "species": ["Zr", "Zr", "Zr", "Ni", "Zr", "Zr", "Ni", "Ni", "Zn", "Zr", "Ni", "Zn", "O", "Ni", "O", "O", "Ni", "Zn", "Zr", "Zn", "O", "Zr", "Zr", "Zr", "Zn", "O", "Zn", "Zn", "O", "O", "O", "O", "O", "O", "O", "Zn", "Zn", "Zn", "Zn", "O", "Zn", "Zn", "O", "Zn", "Zn", "O", "O", "O", "O", "O", "O", "Zn", "Zn", "Zn", "Zn", "Zn", "O", "Zn", "O", "Zn", "O", "Zn", "O", "Zn", "O", "Zn", "O", "Zn", "O", "Zn", "O", "Zn", "O", "Zn", "O", "Zn", "O", "Zn", "O", "Zn", "O", "Zn", "O", "Zn", "O", "Zn", "O", "Zn", "O", "Zn", "O", "Zn", "O", "Zn", "O", "Zn", "O", "Zn", "O", "Zn", "O", "Zn", "O", "Zn", "O", "Zn", "O", "Zn", "O", "Zn", "O", "Zn", "O", "Zn", "O", "Zn", "O", "Zn", "O", "Zn", "Zn", "Zn", "Zn", "O", "O", "O", "O", "Zn", "Zn", "O", "O", "Zn", "O", "O", "Zn", "Zn", "Zn", "Zn", "Zn", "O", "O", "O", "O", "O", "O", "Zn", "Zn", "O", "O", "Zr", "Zr", "Zn", "Zr", "Zr", "Zr", "O", "Ni", "Ni", "Ni", "Ni", "Ni", "Ni", "Zr", "Zr", "Zr", "Zr", "Zr", "Zr", "Ni", "Ni", "Ni", "Ni", "Ni", "Ni", "Zr", "Zr", "Zr", "Zr", "Zr", "Zr", "Ni", "Ni", "Ni", "Ni", "Ni", "Ni"], "cartesian_positions_angstrom": [[-12.352, 0.852, -16.434], [-8.079, 1.191, -16.089], [-3.74, 1.095, -15.76], [-1.622, 2.538, -15.743], [-6.119, 4.05, -15.109], [-10.048, 3.875, -15.076], [-10.361, 1.188, -14.842], [-5.919, 1.382, -14.517], [-12.56, 2.457, -14.448], [-1.435, 4.61, -14.144], [-8.107, 0.394, -13.67], [-1.784, 1.874, -13.245], [-6.135, 3.036, -13.221], [-3.744, 0.415, -12.84], [-9.922, 3.455, -12.938], [-2.693, 3.902, -12.555], [-12.429, 0.831, -12.644], [-10.093, 0.551, -12.527], [-8.06, 2.795, -12.517], [-6.122, 0.22, -12.476], [-0.33, 4.4, -12.265], [-4.356, 2.83, -12.265], [-11.685, 3.202, -12.012], [-1.684, 5.132, -10.754], [-8.078, 0.121, -10.627], [-8.068, 3.178, -10.478], [-4.832, 0.082, -10.433], [-11.315, 0.358, -10.348], [-4.789, 3.094, -10.295], [-1.658, 3.278, -10.05], [-11.371, 3.32, -10.038], [-0.168, 0.578, -9.408], [-6.471, 0.552, -9.404], [-3.162, 0.521, -9.364], [-9.631, 0.643, -9.361], [-6.491, 2.533, -9.362], [-9.622, 2.628, -9.304], [-3.242, 2.506, -9.187], [-0.061, 2.567, -9.177], [-6.484, 3.2, -7.548], [-6.496, 5.188, -7.504], [-9.688, 5.223, -7.479], [-9.679, 3.241, -7.479], [-0.015, 5.189, -7.447], [-3.244, 5.162, -7.415], [-3.266, 3.191, -7.408], [-0.003, 3.218, -7.384], [-11.336, 0.617, -6.589], [-4.876, 0.592, -6.57], [-1.628, 0.605, -6.548], [-8.078, 0.613, -6.548], [-8.074, 2.589, -6.519], [-11.288, 2.6, -6.512], [-4.916, 2.569, -6.506], [-1.633, 2.577, -6.464], [-4.863, 0.001, -4.654], [-4.863, 3.246, -4.686], [-1.619, 0.004, -4.637], [-1.621, 3.257, -4.655], [-11.334, 0.011, -4.666], [-11.331, 3.255, -4.681], [-8.096, 0.002, -4.653], [-8.094, 3.247, -4.688], [-6.478, 2.62, -3.74], [-6.478, 0.64, -3.74], [-3.239, 2.62, -3.74], [-3.239, 0.64, -3.74], [0.0, 2.62, -3.74], [0.0, 0.64, -3.74], [-9.716, 2.62, -3.74], [-9.716, 0.64, -3.74], [-3.239, 0.008, -1.87], [-3.239, 3.253, -1.87], [0.0, 0.008, -1.87], [0.0, 3.253, -1.87], [-9.716, 0.008, -1.87], [-9.716, 3.253, -1.87], [-6.478, 0.008, -1.87], [-6.478, 3.253, -1.87], [-4.858, 2.62, -0.935], [-4.858, 0.64, -0.935], [-1.619, 2.62, -0.935], [-1.619, 0.64, -0.935], [-11.336, 2.62, -0.935], [-11.336, 0.64, -0.935], [-8.097, 2.62, -0.935], [-8.097, 0.64, -0.935], [-1.619, 0.008, 0.935], [-1.619, 3.253, 0.935], [-11.336, 0.008, 0.935], [-11.336, 3.253, 0.935], [-8.097, 0.008, 0.935], [-8.097, 3.253, 0.935], [-4.858, 0.008, 0.935], [-4.858, 3.253, 0.935], [-3.239, 2.62, 1.87], [-3.239, 0.64, 1.87], [0.0, 2.62, 1.87], [0.0, 0.64, 1.87], [-9.716, 2.62, 1.87], [-9.716, 0.64, 1.87], [-6.478, 2.62, 1.87], [-6.478, 0.64, 1.87], [0.0, 0.008, 3.74], [0.0, 3.253, 3.74], [-9.716, 0.008, 3.74], [-9.716, 3.253, 3.74], [-6.478, 0.008, 3.74], [-6.478, 3.253, 3.74], [-3.239, 0.008, 3.74], [-3.239, 3.253, 3.74], [-1.614, 2.626, 4.654], [-1.618, 0.646, 4.677], [-11.342, 2.626, 4.651], [-11.338, 0.647, 4.672], [-8.097, 2.61, 4.638], [-8.099, 0.631, 4.692], [-4.857, 2.61, 4.639], [-4.855, 0.63, 4.695], [-1.602, 5.187, 6.475], [-11.355, 5.187, 6.468], [-8.101, 5.192, 6.518], [-4.848, 5.192, 6.523], [-8.123, 3.212, 6.552], [-4.826, 3.211, 6.555], [-1.565, 3.218, 6.586], [-11.392, 3.219, 6.581], [-9.748, 2.571, 7.406], [-3.206, 2.57, 7.418], [-9.759, 0.595, 7.453], [-3.195, 0.593, 7.47], [-6.476, 2.556, 7.4], [-6.476, 0.578, 7.465], [-12.953, 0.61, 7.468], [-12.954, 2.586, 7.592], [-12.941, 5.074, 9.189], [-9.861, 5.16, 9.237], [-3.082, 5.162, 9.258], [-6.484, 5.129, 9.283], [-6.478, 3.145, 9.28], [-3.046, 3.174, 9.356], [-9.915, 3.176, 9.339], [-12.953, 3.14, 9.62], [-8.212, 0.484, 10.155], [-4.746, 0.48, 10.163], [-4.792, 2.686, 10.344], [-8.173, 2.68, 10.332], [-1.444, 0.592, 10.383], [-11.484, 0.591, 10.4], [-11.15, 2.569, 10.953], [-1.779, 2.55, 10.935], [-6.492, 2.867, 12.076], [-8.528, 0.257, 12.174], [-4.512, 0.23, 12.176], [-12.913, 0.158, 12.184], [-6.514, 5.24, 12.688], [-4.165, 2.817, 12.78], [-8.832, 2.831, 12.765], [-12.94, 2.893, 12.867], [-10.83, 1.338, 13.465], [-2.124, 1.339, 13.43], [-6.561, 1.536, 13.988], [-10.772, 3.957, 14.236], [-2.149, 3.942, 14.155], [-6.6, 4.067, 14.524], [-12.96, 1.404, 15.139], [-4.236, 1.489, 15.18], [-8.772, 1.534, 15.302], [-12.987, 4.01, 15.892], [-4.3, 4.06, 15.847], [-8.655, 4.142, 16.168], [-10.814, 2.651, 16.63], [-2.183, 2.509, 16.5], [-6.475, 2.501, 16.537], [-10.84, 5.252, 17.313], [-2.224, 5.093, 17.2], [-6.404, 5.228, 17.476], [-13.003, 2.702, 18.19], [-4.398, 2.681, 18.16], [-8.535, 2.724, 18.347], [-12.985, 5.269, 18.946], [-4.428, 5.158, 19.389], [-8.616, 5.34, 18.963], [-10.822, 3.887, 19.464], [-2.201, 3.738, 19.622], [-6.535, 3.9, 19.876]]}, "structure_relaxed_in_r2scan": {"lattice_angstrom": [[0.0, 5.226, 0.0], [-12.955, 0.0, 0.0], [-2.804, 0.223, 36.304]], "species": ["Zr", "Zr", "Zr", "Ni", "Zr", "Zr", "Ni", "Ni", "Zn", "Zr", "Ni", "Zn", "O", "Ni", "O", "O", "Ni", "Zn", "Zr", "Zn", "O", "Zr", "Zr", "Zr", "Zn", "O", "Zn", "Zn", "O", "O", "O", "O", "O", "O", "O", "Zn", "Zn", "Zn", "Zn", "O", "Zn", "Zn", "O", "Zn", "Zn", "O", "O", "O", "O", "O", "O", "Zn", "Zn", "Zn", "Zn", "Zn", "O", "Zn", "O", "Zn", "O", "Zn", "O", "Zn", "O", "Zn", "O", "Zn", "O", "Zn", "O", "Zn", "O", "Zn", "O", "Zn", "O", "Zn", "O", "Zn", "O", "Zn", "O", "Zn", "O", "Zn", "O", "Zn", "O", "Zn", "O", "Zn", "O", "Zn", "O", "Zn", "O", "Zn", "O", "Zn", "O", "Zn", "O", "Zn", "O", "Zn", "O", "Zn", "O", "Zn", "O", "Zn", "O", "Zn", "O", "Zn", "O", "Zn", "O", "Zn", "Zn", "Zn", "Zn", "O", "O", "O", "O", "Zn", "Zn", "O", "O", "Zn", "O", "O", "Zn", "Zn", "Zn", "Zn", "Zn", "O", "O", "O", "O", "O", "O", "Zn", "Zn", "O", "O", "Zr", "Zr", "Zn", "Zr", "Zr", "Zr", "O", "Ni", "Ni", "Ni", "Ni", "Ni", "Ni", "Zr", "Zr", "Zr", "Zr", "Zr", "Zr", "Ni", "Ni", "Ni", "Ni", "Ni", "Ni", "Zr", "Zr", "Zr", "Zr", "Zr", "Zr", "Ni", "Ni", "Ni", "Ni", "Ni", "Ni"], "cartesian_positions_angstrom": [[-12.338, 0.861, -16.498], [-8.068, 1.198, -16.112], [-3.703, 1.121, -15.743], [-1.621, 2.562, -15.705], [-6.05, 4.094, -15.092], [-10.091, 3.902, -15.058], [-10.386, 1.17, -14.817], [-5.92, 1.408, -14.529], [-12.588, 2.385, -14.436], [-1.405, 4.604, -14.132], [-8.116, 0.407, -13.704], [-1.773, 1.879, -13.202], [-6.15, 3.167, -13.148], [-3.763, 0.455, -12.855], [-9.927, 3.449, -12.905], [-2.708, 3.978, -12.53], [-12.412, 0.834, -12.615], [-10.091, 0.513, -12.519], [-8.07, 2.703, -12.594], [-6.129, 0.25, -12.492], [-0.344, 4.376, -12.227], [-4.338, 2.843, -12.285], [-11.725, 3.163, -12.01], [-1.685, 5.168, -10.757], [-8.078, 0.104, -10.647], [-8.071, 3.163, -10.529], [-4.823, 0.122, -10.45], [-11.324, 0.373, -10.349], [-4.794, 3.113, -10.312], [-1.664, 3.316, -10.021], [-11.366, 3.315, -10.044], [-0.163, 0.582, -9.39], [-6.474, 0.567, -9.417], [-3.174, 0.533, -9.355], [-9.627, 0.639, -9.367], [-6.502, 2.551, -9.399], [-9.604, 2.625, -9.33], [-3.247, 2.521, -9.207], [-0.07, 2.57, -9.19], [-6.488, 3.203, -7.566], [-6.495, 5.192, -7.532], [-9.685, 5.219, -7.498], [-9.674, 3.235, -7.494], [-0.017, 5.184, -7.458], [-3.245, 5.16, -7.431], [-3.271, 3.19, -7.408], [-0.001, 3.214, -7.382], [-11.333, 0.614, -6.592], [-4.878, 0.593, -6.573], [-1.63, 0.603, -6.544], [-8.076, 0.613, -6.552], [-8.072, 2.589, -6.529], [-11.284, 2.597, -6.524], [-4.922, 2.57, -6.518], [-1.635, 2.576, -6.473], [-4.863, 0.002, -4.667], [-4.865, 3.245, -4.685], [-1.619, 0.002, -4.645], [-1.622, 3.254, -4.652], [-11.333, 0.01, -4.678], [-11.33, 3.253, -4.681], [-8.095, 0.003, -4.665], [-8.093, 3.247, -4.688], [-6.478, 2.62, -3.74], [-6.478, 0.64, -3.74], [-3.239, 2.62, -3.74], [-3.239, 0.64, -3.74], [0.0, 2.62, -3.74], [0.0, 0.64, -3.74], [-9.716, 2.62, -3.74], [-9.716, 0.64, -3.74], [-3.239, 0.008, -1.87], [-3.239, 3.253, -1.87], [0.0, 0.008, -1.87], [0.0, 3.253, -1.87], [-9.716, 0.008, -1.87], [-9.716, 3.253, -1.87], [-6.478, 0.008, -1.87], [-6.478, 3.253, -1.87], [-4.858, 2.62, -0.935], [-4.858, 0.64, -0.935], [-1.619, 2.62, -0.935], [-1.619, 0.64, -0.935], [-11.336, 2.62, -0.935], [-11.336, 0.64, -0.935], [-8.097, 2.62, -0.935], [-8.097, 0.64, -0.935], [-1.619, 0.008, 0.935], [-1.619, 3.253, 0.935], [-11.336, 0.008, 0.935], [-11.336, 3.253, 0.935], [-8.097, 0.008, 0.935], [-8.097, 3.253, 0.935], [-4.858, 0.008, 0.935], [-4.858, 3.253, 0.935], [-3.239, 2.62, 1.87], [-3.239, 0.64, 1.87], [0.0, 2.62, 1.87], [0.0, 0.64, 1.87], [-9.716, 2.62, 1.87], [-9.716, 0.64, 1.87], [-6.478, 2.62, 1.87], [-6.478, 0.64, 1.87], [0.0, 0.008, 3.74], [0.0, 3.253, 3.74], [-9.716, 0.008, 3.74], [-9.716, 3.253, 3.74], [-6.478, 0.008, 3.74], [-6.478, 3.253, 3.74], [-3.239, 0.008, 3.74], [-3.239, 3.253, 3.74], [-1.614, 2.625, 4.668], [-1.618, 0.645, 4.673], [-11.342, 2.624, 4.664], [-11.337, 0.646, 4.667], [-8.097, 2.612, 4.657], [-8.099, 0.631, 4.692], [-4.857, 2.612, 4.658], [-4.855, 0.63, 4.696], [-1.613, 5.191, 6.485], [-11.345, 5.19, 6.476], [-8.098, 5.195, 6.532], [-4.85, 5.195, 6.538], [-8.122, 3.214, 6.563], [-4.827, 3.213, 6.565], [-1.572, 3.22, 6.586], [-11.386, 3.22, 6.579], [-9.748, 2.571, 7.437], [-3.207, 2.57, 7.451], [-9.755, 0.595, 7.472], [-3.199, 0.593, 7.491], [-6.475, 2.565, 7.444], [-6.476, 0.585, 7.481], [-12.952, 0.611, 7.459], [-12.954, 2.585, 7.59], [-12.944, 5.088, 9.191], [-9.848, 5.16, 9.27], [-3.101, 5.162, 9.294], [-6.482, 5.148, 9.312], [-6.474, 3.168, 9.316], [-3.054, 3.18, 9.371], [-9.906, 3.182, 9.351], [-12.951, 3.15, 9.598], [-8.209, 0.508, 10.187], [-4.754, 0.505, 10.204], [-4.769, 2.709, 10.39], [-8.185, 2.703, 10.36], [-1.443, 0.604, 10.366], [-11.488, 0.604, 10.381], [-11.184, 2.58, 10.953], [-1.73, 2.565, 10.929], [-6.496, 2.861, 12.085], [-8.545, 0.273, 12.216], [-4.501, 0.234, 12.228], [-12.911, 0.164, 12.187], [-6.521, 5.212, 12.692], [-4.182, 2.81, 12.833], [-8.836, 2.816, 12.784], [-12.934, 2.925, 12.905], [-10.84, 1.344, 13.448], [-2.1, 1.343, 13.405], [-6.576, 1.497, 13.997], [-10.747, 3.944, 14.23], [-2.151, 3.933, 14.134], [-6.628, 4.043, 14.533], [-12.941, 1.376, 15.13], [-4.219, 1.459, 15.187], [-8.795, 1.496, 15.352], [-12.982, 3.955, 15.829], [-4.295, 4.023, 15.77], [-8.662, 4.109, 16.155], [-10.825, 2.617, 16.657], [-2.179, 2.471, 16.476], [-6.463, 2.475, 16.508], [-10.883, 5.196, 17.277], [-2.198, 5.053, 17.146], [-6.388, 5.222, 17.427], [-13.024, 2.732, 18.164], [-4.399, 2.693, 18.092], [-8.516, 2.752, 18.333], [-12.99, 5.32, 18.905], [-4.438, 5.196, 19.336], [-8.619, 5.368, 18.856], [-10.83, 3.966, 19.462], [-2.212, 3.788, 19.605], [-6.533, 3.954, 19.821]]}}], "notes_on_the_results": {"notes": ["in cells 1, 2 and 3 one or more of the contact's atoms have at least four O neighbours, as in their oxide, which the mixed layer's thickness can miss; the barrier is that of this reacted interface", "in cells 1 and 2 the two interfaces together hold much more O than the semiconductor's formula gives, as the search could add and remove atoms; a real contact with less O to draw on could have another barrier", "at electron barriers under 0.37 eV the Fermi level is inside r²SCAN's own conduction band, whose electrons may hold the barrier up", "in all of its cells the two crystals have mixed, so the interface isn't abrupt: the barrier there is that of the mixed layer found, and not of the contact's own crystal and face, and the interface energy includes the heat of that reaction, as far as this thin cell and short search let it go", "the search could add or remove atoms at the chemical potentials given, as if from a reservoir, and the interface energy includes what that gained; had the two crystals been their only source, with pure elements left over, the same cells would give −0.80 J/m², or less if those elements reacted in turn"]}, "run_times": ["structure search with the learned potential PET-MAD, 4 runs (178 to 200 atoms): 905 to 1,030 s each on 16 vCPUs (AMD EPYC).", "r²SCAN relaxation in our DFT code, 3 runs (178 to 190 atoms): 314 to 871 s each on 16 vCPUs (Intel Xeon).", "r²SCAN single point in our DFT code (190 atoms): 1,416 s on 16 vCPUs (Intel Xeon).", "r²SCAN single point in our DFT code, 2 runs (178 to 186 atoms): 400 to 482 s each on 16 vCPUs (Intel Xeon)."]}